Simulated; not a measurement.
{"formula": "SrGeS3", "space_group": "C2/m", "property": "electric field gradients and quadrupole couplings", "method": {"name": "r²SCAN+rVV10", "program": "dft", "known_error": "In our tests on 74 crystals, 83 quadrupole couplings of various elements lay typically 10% from the measured ones, and within 25% four times in five, though small ones can be far off."}, "notes": ["The gradients are for atoms at rest. Vzz is the tensor's principal value of largest size. A coupling is the size of eQVzz/h, for the isotope's tabulated quadrupole moment Q (Stone, IAEA, INDC(NDS)-0833, 2021). A site's number counts its element's sites in the structure's order.", "The remaining notes are on the crystal's structure and ground state.", "The gap in r²SCAN+rVV10 is typically 20 to 30% too narrow, by our tests."], "caution": "Some of these results are doubtful; see the notes after them.", "structure": {"cell": {"a": 11.668, "b": 9.028, "c": 4.565, "beta": 91.8}, "sites": [["Sr", "4i", 0.2101, 0, 0.7528], ["Ge", "4g", 0, 0.3251, 0], ["S", "4i", 0.398, 0, 0.2403], ["S", "8j", 0.1315, 0.2057, 0.2456]], "relaxed_in": "r²SCAN+rVV10", "starting_structure": "a calculated one from the Alexandria database"}, "values": {"sites": {"Sr": {"Vzz_1e21_V_per_m2": 4.1, "asymmetry": 0.13, "isotope": "87Sr", "quadrupole_coupling_size_MHz": 30.2, "highest_NQR_line_MHz": 5.03}, "Ge": {"Vzz_1e21_V_per_m2": 7.86, "asymmetry": 0.99, "isotope": "73Ge", "quadrupole_coupling_size_MHz": 37.2, "highest_NQR_line_MHz": 5.68}, "S1": {"Vzz_1e21_V_per_m2": -15.0, "asymmetry": 0.55, "Vzz_axis": "at 85° to its shortest bond (to Ge)", "isotope": "33S", "quadrupole_coupling_size_MHz": 25.2, "highest_NQR_line_MHz": 13.2}, "S2": {"Vzz_1e21_V_per_m2": 16.0, "asymmetry": 0.17, "Vzz_axis": "towards a neighbouring Ge", "isotope": "33S", "quadrupole_coupling_size_MHz": 26.8, "highest_NQR_line_MHz": 13.5}}}, "ground_state": {"method": "r²SCAN+rVV10", "program": "dft", "energy_above_hull_meV_per_atom": 37, "magnetic_order": "none"}, "notes_on_the_results": {"notes": ["By Löwdin's projections, S1's p orbital along the axis of Vzz holds 1.76 electrons, and the two across it 1.38 each on average; S2's p orbital along the axis of Vzz holds 1.28 electrons, and the two across it 1.71 each on average. These counts move charge from anions to cations, so they compare only between sites with like neighbours, and to about 0.03 electron. In our tests such counts followed large changes of a gradient, but not always those of about 10%.", "Where the asymmetry is near 1, Vzz's sign and axis say little."]}, "run_times": {"this_property": ["r²SCAN+rVV10 single point with electric field gradients (10 atoms, 160 k-points): 16 s on 4 vCPUs (AMD EPYC).", "r²SCAN+rVV10 single point (10 atoms, 160 k-points): 23 s on 4 vCPUs (AMD EPYC).", "Together these used 2.6 vCPU-minutes."]}}